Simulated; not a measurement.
{"formula": "ThGeTe", "space_group": "I4/mmm", "property": "band gap", "method": {"name": "HSE06, without phonons or spin–orbit coupling, but for the values that name the coupling", "program": "dft", "known_error": "In our tests HSE06 closed several narrow gaps, of up to 0.3 eV, and an optical one of 0.75 eV. A zero can also be false where the real crystal has a lower symmetry."}, "notes": ["The calculation keeps the crystal's symmetry, so it could miss a gap that needs orbitals or charges to order, or atoms to pair.", "The remaining notes are on the crystal's structure and ground state.", "A real form can lie above another if it is made at high pressure or temperature. DFT can also misrank two forms, as r²SCAN puts rutile above anatase, and hcp Co above bcc."], "caution": "The crystal's structure or ground state is in some doubt; see the notes after the results.", "structure": {"cell": {"a": 4.217, "c": 18.27}, "sites": [["Th", "4e", 0, 0, 0.1227], ["Ge", "4c", 0, 0.5, 0], ["Te", "4e", 0, 0, 0.3111]], "relaxed_in": "r²SCAN+rVV10", "starting_structure": "a calculated one from the Materials Project"}, "values": {"band_gap_eV": 0.0, "band_gap_with_spin_orbit_eV": 0.0}, "ground_state": {"method": "r²SCAN+rVV10", "program": "dft", "energy_above_hull_meV_per_atom": 9, "band_gap_eV": 0.0, "band_gap_with_spin_orbit_eV": 0.0, "magnetic_order": "none"}, "notes_on_the_results": {"notes": ["The valence and conduction bands overlap, by at least 0.47 eV.", "When HSE06 is made self-consistent with spin–orbit coupling, any gap is still under 0.05 eV.", "The remaining notes are on the crystal's structure and ground state.", "The crystal lies 9 meV per atom above another structure of this formula, one from our own calculations in space group Imm2."]}, "run_times": {"this_property": ["HSE06 single point with band energies (6 atoms, 147 k-points, bands at 12 k-points): 3.2 min on 16 vCPUs (AMD EPYC).", "HSE06+SOC single point with band energies (6 atoms, 147 k-points, bands at 2 k-points): 7.1 min on 16 vCPUs (AMD EPYC).", "Together these used 2.7 vCPU-hours."]}}